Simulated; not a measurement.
{"formula": "Mg(BF4)2", "space_group": "C2/m", "property": "spin–orbit splittings at the band edges", "method": {"name": "r²SCAN with spin–orbit coupling", "program": "dft", "known_error": "In our tests on 11 semiconductors with no atom heavier than tellurium, r²SCAN's split-off energies were typically 5% under the measured ones (in Carrier and Wei, arXiv:cond-mat/0403409), while its gaps are usually too narrow, and its spin splittings have had only one test against measurement (Sakano et al., arXiv:1205.3005)."}, "notes": ["The bands, and so the gap, were made self-consistent with spin–orbit coupling, with no atom moved.", "The crystal has an inversion, which with time reversal keeps every level twofold, so no band's spins are split.", "The remaining notes are on the crystal's structure and ground state.", "The gap of a halide in r²SCAN+rVV10 is typically 25 to 35% too narrow, by our tests."], "values": {"r²SCAN_gap_without_the_coupling_eV": 9.34, "r²SCAN_gap_with_the_coupling_eV": 9.34, "valence_top_at": "Γ", "conduction_bottom_at": "Γ", "valence_spin_splitting_meV": 0, "valence_spin_splitting_coefficient_α_eV_Å": 0, "conduction_spin_splitting_meV": 0, "conduction_spin_splitting_coefficient_α_eV_Å": 0}, "structure": {"cell": {"a": 9.257, "b": 5.852, "c": 4.64, "beta": 100.54}, "sites": [["Mg", "2a", 0, 0, 0], ["B", "4i", 0.1965, 0, 0.6639], ["F", "4i", 0.1537, 0, 0.3534], ["F", "4i", 0.3435, 0, 0.7425], ["F", "8j", 0.1273, 0.1894, 0.7775]], "relaxed_in": "r²SCAN+rVV10", "starting_structure": "a calculated one from the Alexandria database"}, "ground_state": {"method": "r²SCAN+rVV10", "program": "dft", "energy_above_hull_meV_per_atom": 62, "magnetic_order": "none"}, "notes_on_the_results": {"notes": ["Without the coupling, neither edge is a threefold level that lies clear of the other bands, so no split-off energy is given.", "The remaining notes are on the crystal's structure and ground state.", "The crystal lies 62 meV per atom above another structure of this formula, one built by analogy with a form of BaB₂F₈, in space group P-3m1."]}, "run_times": {"this_property": ["r²SCAN single point, 2 runs (11 atoms): 7 s (72 k-points) and 13 s (324 k-points) on 4 vCPUs (AMD EPYC).", "r²SCAN single point with band energies, 2 runs (11 atoms, 72 k-points): 5 s (bands at 5 k-points) and 12 s (bands at 149 k-points) on 4 vCPUs (AMD EPYC).", "r²SCAN+SOC single point with band energies (11 atoms, 72 k-points, with a search for the band edges over many further k-points): 8 s on 16 vCPUs (AMD EPYC).", "Together these used 4.6 vCPU-minutes."]}}